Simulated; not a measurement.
{"material": "amorphous Al₀.₇Tm₀.₃O₁.₅ on monolayer WSe₂", "family": "amorphous insulators on monolayer channels", "design": {"channel": "WSe2", "host": "Al", "guest": "Tm", "share": 0.3, "nitrogen": 0}, "what": "one periodic stack of amorphous Al₀.₇Tm₀.₃O₁.₅ and monolayer WSe₂, with two interfaces", "formula": "Al38Tm16W12H8O85Se24", "method": "A stack is periodic, with one perfect trigonal prismatic sheet of 12 formula units between the two faces of a film of the insulator. The film was melted and quenched alone by the learned potential PET-MAD, with every mass set to 25 u, and four hydrogens on each face, which extra anions balance (two H₂O in an oxide). Restraints kept it within 21 Å, the anions apart, and each hydrogen on an anion near its face. That potential, with D3's dispersion, laid the sheet on the film and set the stack's height. Then r²SCAN+rVV10 relaxed its atoms for up to about eight steps at Γ, and r²SCAN at one other k-point lined up the sheet and the film's middle by the potentials at their atoms. The insulator's edges are medians over 6 cells of the glass alone, which PET-MAD quenched and r²SCAN relaxed. They are from PBE0 with 1/ε∞ of exact exchange, in one snapshot of PET-MAD's zero-point and 300 K vibrations. The sheet is cut from the 2H crystal, as r²SCAN+rVV10 relaxes that. Its edges are the free sheet's in HSE06, each moved as spin–orbit coupling moves r²SCAN's. The code is our DFT code, but for the crystal, the spin–orbit shifts and the glass's ε∞, which are VASP's.", "check_against_measurements": {"summary": "This method failed its check, against 20 barriers for holes by photoemission on MoS₂ and WS₂ of one or more layers. A change of insulator was 1.31 eV off (root mean square), where 0.5 was allowed and predicting no change gives 1.28. The values were 1.0 eV off, and the worst, one each of TiO₂ and ZnO, 2.5 eV. Three changes of channel on silica were 0.95 eV off, against 0.57. Six conduction edges by internal photoemission were from 0.4 eV too low to 1.4 eV too high. These figures are from before hydrogen was tethered to the anions in the melt. The channel's gap, which the barrier for electrons subtracts, is unchecked, as are the density, the permittivity and the bonds.", "properties": {}}, "known_limit": "Where our DFT code holds a lanthanide's 4f shell in the core, it uses pslibrary's PAW files with an added f projector. That projector was set by agreement with VASP, so a repeat in VASP isn't wholly independent.", "caveats": ["The barriers rest on the dipoles of the film's faces, which the potential and the assumed amount of hydrogen set, and the standard errors leave that out. The potential feels no long-range field, and nothing keeps a film unpolarised. So a stack's barriers are for the film's middle, between faces whose own can differ by 2 eV. An insulator that is grown on a sheet may meet it quite differently, and its screening of the sheet's gap isn't included.", "A stack has a gap if r²SCAN gives it over 0.3 eV at its one k-point. The others are averaged in, and the mean is unsound if they are the majority.", "The learned potential treated Tm as Lu. DFT has Tm with its 4f shell in the core, so the edges leave out any 4f levels.", "By our own rule, a cell is partly crystallised if its cations' strongest Bragg peak is over half a perfect crystal's. Glassy ones have 0.15 to 0.4 of it, and some lie between.", "The hybrid's gaps of these glasses can miss those of real films by about 2 eV either way. Silica's is 9.9 eV against a measured 8.9 (Afanas'ev and Stesmans, 2000).", "The quick quench leaves defects in some films, such as molecules of water, or silicon with under four anions."], "this_stack": {"electron_barrier_ev": 2.004, "hole_barrier_ev": 2.784, "r2scan_gap_at_one_k_point_ev": 2.294}, "mean_of_all_stacks": {"electron_barrier_ev": 1.728, "hole_barrier_ev": 3.062, "percent_with_a_gap": 100.0}, "partly_crystallised": false, "strongest_bragg_peak_of_the_cations": 0.207, "closest_pair_across_without_hydrogen": {"atoms": "Se–O", "angstrom": 3.02}, "hydrogens_on_no_anion": 0, "oxygens_with_two_or_more_hydrogens": 0, "quench_ps": 14.7, "structure_from_learned_potential": {"lattice_angstrom": [[11.424, 0.0, 0.0], [-5.712, 9.894, 0.0], [0.0, 0.0, 24.825]], "sites_fractional": [["W", 0.1687, 0.682, 0.057], ["Se", 0.8369, 0.3497, 0.9896], ["Se", 0.8373, 0.3506, 0.1236], ["W", 0.3364, 0.0169, 0.0568], ["Se", 0.0034, 0.6832, 0.9896], ["Se", 0.0026, 0.6828, 0.1241], ["W", 0.17, 0.1835, 0.0558], ["Se", 0.8375, 0.8506, 0.9897], ["Se", 0.8362, 0.8491, 0.1239], ["W", 0.3371, 0.5181, 0.0553], ["Se", 0.0028, 0.183, 0.9895], ["Se", 0.0052, 0.1843, 0.1236], ["W", 0.5036, 0.8495, 0.0568], ["Se", 0.1694, 0.5167, 0.989], ["Se", 0.1711, 0.5162, 0.1235], ["W", 0.5044, 0.3506, 0.0554], ["Se", 0.1697, 0.0157, 0.9895], ["Se", 0.1702, 0.0178, 0.1234], ["W", 0.6704, 0.6834, 0.0563], ["Se", 0.3372, 0.3501, 0.9885], ["Se", 0.3378, 0.3521, 0.1211], ["W", 0.8381, 0.0168, 0.0571], ["Se", 0.5049, 0.685, 0.9889], ["Se", 0.5032, 0.6827, 0.1233], ["W", 0.6706, 0.1842, 0.0568], ["Se", 0.335, 0.8489, 0.9911], ["Se", 0.3366, 0.8497, 0.1238], ["W", 0.837, 0.5169, 0.0566], ["Se", 0.5036, 0.1818, 0.9893], ["Se", 0.5033, 0.1846, 0.1233], ["W", 0.003, 0.8494, 0.0569], ["Se", 0.6713, 0.5172, 0.9889], ["Se", 0.6695, 0.5163, 0.1231], ["W", 0.0039, 0.3503, 0.0566], ["Se", 0.6718, 0.0173, 0.9907], ["Se", 0.6702, 0.0172, 0.1231], ["Al", 0.0848, 0.0005, 0.6748], ["Al", 0.5617, 0.5472, 0.6963], ["O", 0.7643, 0.2576, 0.2661], ["O", 0.6159, 0.433, 0.2647], ["Al", 0.3209, 0.8038, 0.3399], ["Al", 0.9124, 0.4926, 0.6993], ["Al", 0.4015, 0.8596, 0.7508], ["O", 0.4373, 0.9625, 0.3706], ["Al", 0.3822, 0.471, 0.5424], ["O", 0.9509, 0.5671, 0.6364], ["Al", 0.4853, 0.6191, 0.7895], ["Al", 0.57, 0.8665, 0.8357], ["O", 0.1288, 0.1647, 0.4209], ["O", 0.7085, 0.958, 0.6393], ["O", 0.8855, 0.503, 0.4299], ["O", 0.8969, 0.5945, 0.5396], ["O", 0.2031, 0.8872, 0.5782], ["O", 0.2387, 0.4533, 0.4131], ["Al", 0.7594, 0.7642, 0.7996], ["O", 0.5161, 0.9197, 0.8894], ["O", 0.2252, 0.1286, 0.5163], ["O", 0.4351, 0.092, 0.5168], ["Al", 0.0269, 0.2432, 0.7168], ["Tm", 0.3433, 0.1169, 0.775], ["O", 0.0966, 0.8452, 0.6778], ["Tm", 0.7921, 0.2818, 0.4487], ["O", 0.5897, 0.1331, 0.6776], ["O", 0.6991, 0.345, 0.606], ["Al", 0.3353, 0.2553, 0.3018], ["O", 0.9325, 0.3546, 0.5629], ["O", 0.6152, 0.7387, 0.8361], ["O", 0.6462, 0.6764, 0.6479], ["O", 0.6497, 0.922, 0.357], ["Al", 0.0641, 0.0678, 0.5479], ["O", 0.2091, 0.3695, 0.5295], ["Tm", 0.311, 0.6569, 0.4556], ["O", 0.3255, 0.2856, 0.2347], ["Al", 0.6145, 0.0368, 0.3943], ["O", 0.4542, 0.0165, 0.7775], ["O", 0.5736, 0.1717, 0.4195], ["Al", 0.5473, 0.9348, 0.5266], ["Al", 0.3933, 0.4642, 0.4017], ["Al", 0.275, 0.1811, 0.4498], ["Al", 0.9842, 0.3884, 0.7976], ["O", 0.5045, 0.3732, 0.6888], ["O", 0.6252, 0.6914, 0.3104], ["O", 0.4089, 0.4203, 0.3333], ["O", 0.442, 0.5954, 0.7166], ["O", 0.5496, 0.2811, 0.8048], ["O", 0.432, 0.8833, 0.4711], ["O", 0.643, 0.0935, 0.5704], ["Al", 0.3042, 0.0319, 0.3475], ["O", 0.6705, 0.9395, 0.2519], ["O", 0.459, 0.8657, 0.6854], ["O", 0.656, 0.8556, 0.5185], ["O", 0.0377, 0.2691, 0.8009], ["Al", 0.0723, 0.3932, 0.5183], ["O", 0.0207, 0.2201, 0.346], ["Tm", 0.2631, 0.8023, 0.6414], ["O", 0.7542, 0.8461, 0.736], ["O", 0.2087, 0.1698, 0.8179], ["O", 0.8752, 0.9593, 0.4416], ["O", 0.667, 0.4818, 0.3663], ["O", 0.8254, 0.6724, 0.836], ["O", 0.0133, 0.0645, 0.7325], ["Tm", 0.4537, 0.6807, 0.6222], ["Al", 0.8302, 0.0126, 0.7642], ["O", 0.6866, 0.3346, 0.5055], ["Al", 0.8027, 0.0019, 0.4918], ["Al", 0.3013, 0.0666, 0.5653], ["O", 0.4504, 0.8649, 0.5883], ["Tm", 0.9868, 0.775, 0.5936], ["O", 0.9266, 0.0999, 0.542], ["O", 0.98, 0.8649, 0.386], ["O", 0.7538, 0.1909, 0.365], ["O", 0.1284, 0.915, 0.7873], ["O", 0.1219, 0.5643, 0.5004], ["Al", 0.5915, 0.6832, 0.4915], ["O", 0.8923, 0.9709, 0.3201], ["O", 0.4449, 0.193, 0.6054], ["Al", 0.0866, 0.7782, 0.7434], ["O", 0.9206, 0.8956, 0.6417], ["Al", 0.9368, 0.8381, 0.4607], ["Al", 0.5877, 0.2872, 0.661], ["Al", 0.7593, 0.8452, 0.6648], ["Al", 0.8598, 0.4562, 0.5814], ["O", 0.293, 0.0501, 0.4194], ["O", 0.3997, 0.7494, 0.2971], ["O", 0.974, 0.895, 0.5289], ["O", 0.8206, 0.3454, 0.8125], ["Al", 0.5845, 0.5229, 0.3152], ["Al", 0.0407, 0.0602, 0.3598], ["Al", 0.9934, 0.6016, 0.4837], ["O", 0.0108, 0.4186, 0.7236], ["O", 0.0474, 0.7628, 0.4592], ["Tm", 0.8651, 0.1657, 0.6103], ["O", 0.9406, 0.6178, 0.7484], ["O", 0.438, 0.1798, 0.3155], ["Tm", 0.655, 0.4713, 0.4567], ["O", 0.2278, 0.7562, 0.7345], ["Al", 0.2147, 0.3218, 0.7988], ["Tm", 0.7438, 0.4804, 0.7901], ["O", 0.7541, 0.7009, 0.4577], ["Tm", 0.6744, 0.1683, 0.76], ["O", 0.6356, 0.5894, 0.7647], ["O", 0.2134, 0.6908, 0.3894], ["O", 0.4302, 0.7523, 0.7918], ["O", 0.424, 0.6431, 0.5302], ["O", 0.1568, 0.0861, 0.6094], ["O", 0.1972, 0.1055, 0.3274], ["O", 0.8922, 0.9393, 0.8188], ["Al", 0.0592, 0.0208, 0.7966], ["O", 0.2507, 0.6149, 0.6463], ["O", 0.9865, 0.3005, 0.459], ["O", 0.6918, 0.0073, 0.8004], ["O", 0.5481, 0.5178, 0.5173], ["O", 0.344, 0.479, 0.8169], ["O", 0.6974, 0.0591, 0.4633], ["Tm", 0.6457, 0.292, 0.3291], ["Al", 0.5708, 0.9921, 0.6372], ["O", 0.3944, 0.4699, 0.6126], ["O", 0.2546, 0.1134, 0.7034], ["Al", 0.5828, 0.2167, 0.5559], ["O", 0.4164, 0.3432, 0.4381], ["Tm", 0.0432, 0.719, 0.3769], ["Al", 0.4233, 0.0323, 0.4494], ["O", 0.0516, 0.2354, 0.6468], ["O", 0.2063, 0.8627, 0.3237], ["O", 0.1275, 0.5443, 0.8138], ["O", 0.844, 0.1503, 0.7227], ["Tm", 0.7654, 0.8199, 0.3755], ["Tm", 0.2381, 0.5598, 0.7283], ["O", 0.7374, 0.38, 0.7132], ["Tm", 0.2838, 0.285, 0.6534], ["Al", 0.5686, 0.8106, 0.2989], ["O", 0.2113, 0.3459, 0.7269], ["Al", 0.0906, 0.2957, 0.4079], ["Tm", 0.8302, 0.1162, 0.3051], ["O", 0.4994, 0.6345, 0.4266], ["H", 0.6424, 0.9425, 0.2156], ["H", 0.556, 0.3965, 0.2342], ["H", 0.2716, 0.2069, 0.213], ["H", 0.7701, 0.287, 0.2293], ["H", 0.4347, 0.8591, 0.908], ["H", 0.1886, 0.5522, 0.8421], ["H", 0.5545, 0.2532, 0.8412], ["H", 0.9027, 0.7218, 0.8587]]}, "structure_after_r2scan": {"lattice_angstrom": [[11.424, 0.0, 0.0], [-5.712, 9.894, 0.0], [0.0, 0.0, 24.825]], "sites_fractional": [["W", 0.1524, 0.7361, 0.0541], ["Se", 0.8192, 0.4028, 0.9868], ["Se", 0.8196, 0.4031, 0.1215], ["W", 0.3196, 0.0696, 0.0541], ["Se", 0.9856, 0.736, 0.9867], ["Se", 0.9858, 0.7363, 0.1213], ["W", 0.1533, 0.237, 0.054], ["Se", 0.8186, 0.9027, 0.9867], ["Se", 0.8198, 0.9028, 0.1217], ["W", 0.3193, 0.5692, 0.0542], ["Se", 0.9859, 0.2361, 0.9868], ["Se", 0.9865, 0.2365, 0.1215], ["W", 0.4863, 0.9025, 0.0543], ["Se", 0.1528, 0.5695, 0.9868], ["Se", 0.1526, 0.5696, 0.1214], ["W", 0.4857, 0.403, 0.0541], ["Se", 0.1527, 0.0697, 0.9867], ["Se", 0.1525, 0.0694, 0.121], ["W", 0.6529, 0.7361, 0.0545], ["Se", 0.3195, 0.4032, 0.9864], ["Se", 0.3195, 0.4037, 0.1214], ["W", 0.8197, 0.0694, 0.0544], ["Se", 0.4864, 0.7354, 0.9875], ["Se", 0.4859, 0.7357, 0.1218], ["W", 0.6531, 0.2364, 0.0543], ["Se", 0.3195, 0.9027, 0.9872], ["Se", 0.3192, 0.9027, 0.1215], ["W", 0.819, 0.5694, 0.0541], ["Se", 0.4865, 0.2363, 0.9868], ["Se", 0.4862, 0.2365, 0.1214], ["W", 0.9854, 0.9027, 0.0539], ["Se", 0.6525, 0.5698, 0.9868], ["Se", 0.6523, 0.5691, 0.1217], ["W", 0.986, 0.4029, 0.0541], ["Se", 0.6532, 0.0697, 0.9873], ["Se", 0.6529, 0.0695, 0.1216], ["Al", 0.0898, 0.9897, 0.6755], ["Al", 0.5683, 0.5319, 0.6977], ["O", 0.7546, 0.2345, 0.2664], ["O", 0.6173, 0.4158, 0.2642], ["Al", 0.3266, 0.7948, 0.34], ["Al", 0.9196, 0.4809, 0.701], ["Al", 0.4045, 0.847, 0.7504], ["O", 0.4438, 0.9529, 0.3708], ["Al", 0.3883, 0.4575, 0.543], ["O", 0.9613, 0.5564, 0.638], ["Al", 0.4935, 0.6062, 0.7905], ["Al", 0.5724, 0.8539, 0.8357], ["O", 0.1323, 0.1498, 0.422], ["O", 0.7081, 0.9392, 0.6409], ["O", 0.8917, 0.491, 0.4297], ["O", 0.9036, 0.5812, 0.5409], ["O", 0.208, 0.8751, 0.5784], ["O", 0.243, 0.4395, 0.4134], ["Al", 0.7665, 0.7538, 0.8027], ["O", 0.5085, 0.9001, 0.8889], ["O", 0.2327, 0.1171, 0.5168], ["O", 0.4429, 0.0792, 0.5164], ["Al", 0.0332, 0.2313, 0.7192], ["Tm", 0.3505, 0.1081, 0.7744], ["O", 0.1008, 0.8337, 0.6786], ["Tm", 0.7987, 0.2696, 0.4483], ["O", 0.5979, 0.1212, 0.6782], ["O", 0.7073, 0.3335, 0.6071], ["Al", 0.3332, 0.2409, 0.3001], ["O", 0.9402, 0.3415, 0.5654], ["O", 0.62, 0.7278, 0.8375], ["O", 0.6556, 0.6625, 0.65], ["O", 0.6522, 0.9057, 0.3573], ["Al", 0.0708, 0.057, 0.5479], ["O", 0.2146, 0.3549, 0.5314], ["Tm", 0.3166, 0.6444, 0.4559], ["O", 0.326, 0.2753, 0.233], ["Al", 0.6195, 0.0218, 0.3946], ["O", 0.4592, 0.0036, 0.7774], ["O", 0.5796, 0.1657, 0.4184], ["Al", 0.5527, 0.924, 0.5261], ["Al", 0.3976, 0.451, 0.4011], ["Al", 0.2799, 0.1687, 0.4501], ["Al", 0.9915, 0.3778, 0.8001], ["O", 0.5091, 0.3571, 0.6907], ["O", 0.6264, 0.6766, 0.3086], ["O", 0.4109, 0.4056, 0.3325], ["O", 0.4497, 0.5817, 0.7175], ["O", 0.558, 0.2681, 0.8062], ["O", 0.4391, 0.872, 0.4698], ["O", 0.649, 0.0801, 0.5714], ["Al", 0.3026, 0.0194, 0.3471], ["O", 0.6728, 0.9254, 0.25], ["O", 0.4596, 0.8533, 0.6849], ["O", 0.6604, 0.8419, 0.5184], ["O", 0.0438, 0.2571, 0.8023], ["Al", 0.078, 0.3791, 0.52], ["O", 0.0213, 0.2043, 0.3479], ["Tm", 0.2639, 0.7831, 0.641], ["O", 0.7616, 0.8336, 0.7385], ["O", 0.2156, 0.1582, 0.8194], ["O", 0.8779, 0.9456, 0.4409], ["O", 0.67, 0.471, 0.3654], ["O", 0.8301, 0.6599, 0.8389], ["O", 0.0184, 0.0516, 0.7351], ["Tm", 0.4639, 0.6699, 0.6226], ["Al", 0.838, 0.0009, 0.7662], ["O", 0.6933, 0.3212, 0.5059], ["Al", 0.8082, 0.9891, 0.4922], ["Al", 0.3085, 0.054, 0.5651], ["O", 0.4543, 0.8511, 0.5877], ["Tm", 0.9914, 0.7653, 0.5942], ["O", 0.931, 0.0863, 0.5433], ["O", 0.9848, 0.8516, 0.386], ["O", 0.7583, 0.1753, 0.3653], ["O", 0.1368, 0.9043, 0.7881], ["O", 0.1259, 0.5495, 0.5004], ["Al", 0.5964, 0.6698, 0.4916], ["O", 0.892, 0.9543, 0.3206], ["O", 0.4527, 0.1792, 0.6055], ["Al", 0.0922, 0.7671, 0.744], ["O", 0.9255, 0.8866, 0.6428], ["Al", 0.9419, 0.8262, 0.4607], ["Al", 0.5932, 0.274, 0.6613], ["Al", 0.7647, 0.8318, 0.6672], ["Al", 0.869, 0.4445, 0.5832], ["O", 0.2967, 0.0378, 0.4191], ["O", 0.4043, 0.7421, 0.2956], ["O", 0.9799, 0.8841, 0.5287], ["O", 0.8277, 0.3338, 0.8142], ["Al", 0.5858, 0.508, 0.3137], ["Al", 0.0397, 0.0438, 0.3612], ["Al", 0.9982, 0.5887, 0.4844], ["O", 0.0174, 0.4068, 0.726], ["O", 0.0517, 0.7495, 0.4597], ["Tm", 0.8689, 0.1503, 0.613], ["O", 0.9466, 0.6062, 0.7499], ["O", 0.4354, 0.1649, 0.3141], ["Tm", 0.6576, 0.4557, 0.4565], ["O", 0.231, 0.7416, 0.7347], ["Al", 0.2213, 0.31, 0.8008], ["Tm", 0.7512, 0.4689, 0.7924], ["O", 0.7594, 0.6872, 0.4578], ["Tm", 0.6808, 0.1567, 0.7611], ["O", 0.6408, 0.5758, 0.7669], ["O", 0.2202, 0.6804, 0.3894], ["O", 0.436, 0.7401, 0.7906], ["O", 0.4282, 0.6287, 0.5299], ["O", 0.1616, 0.0734, 0.6095], ["O", 0.1956, 0.0918, 0.3269], ["O", 0.8995, 0.928, 0.8216], ["Al", 0.0663, 0.0085, 0.7987], ["O", 0.2605, 0.5995, 0.648], ["O", 0.9921, 0.2861, 0.4607], ["O", 0.6991, 0.9956, 0.8024], ["O", 0.5538, 0.5047, 0.5172], ["O", 0.3509, 0.4678, 0.8183], ["O", 0.7015, 0.0467, 0.4642], ["Tm", 0.642, 0.2733, 0.331], ["Al", 0.5734, 0.9783, 0.6373], ["O", 0.4057, 0.4587, 0.613], ["O", 0.2585, 0.1026, 0.7035], ["Al", 0.5903, 0.204, 0.5563], ["O", 0.4209, 0.3305, 0.4377], ["Tm", 0.0465, 0.7032, 0.3773], ["Al", 0.4296, 0.022, 0.4481], ["O", 0.0579, 0.2215, 0.6492], ["O", 0.2097, 0.8505, 0.3238], ["O", 0.1347, 0.5331, 0.8165], ["O", 0.8498, 0.1369, 0.7238], ["Tm", 0.7654, 0.7996, 0.3758], ["Tm", 0.2468, 0.5479, 0.7303], ["O", 0.7446, 0.3682, 0.7147], ["Tm", 0.2849, 0.2734, 0.6534], ["Al", 0.5721, 0.7976, 0.2983], ["O", 0.2177, 0.3336, 0.7289], ["Al", 0.0949, 0.281, 0.4092], ["Tm", 0.8331, 0.101, 0.3045], ["O", 0.5057, 0.6213, 0.4259], ["H", 0.6253, 0.9424, 0.2219], ["H", 0.5576, 0.378, 0.2336], ["H", 0.2685, 0.1997, 0.2105], ["H", 0.7525, 0.2625, 0.2301], ["H", 0.4124, 0.8538, 0.8935], ["H", 0.1962, 0.5427, 0.8449], ["H", 0.5607, 0.2396, 0.8427], ["H", 0.9079, 0.709, 0.8616]]}, "definitions": "The barrier for holes is the channel's valence edge less the insulator's, and that for electrons is the insulator's conduction edge less the channel's. By our own rule, the glass's valence edge passes over one filled level for every 20 anions, which in oxides usually puts it 0.2 to 0.7 eV under the highest, and with nitrogen can put it further. Its conduction edge passes over up to as many empty levels that are spread over fewer than ten atoms.", "run_times": ["r²SCAN and HSE06 on the channel in our DFT code, 2 runs (3 to 12 atoms): 24 to 45 s each on 16 vCPUs (AMD EPYC, Intel Xeon).", "melt, quench and vibrations of the glass with PET-MAD, 6 runs (115 atoms): 1,409 to 2,331 s each on 4 vCPUs (AMD EPYC, Intel Xeon).", "r²SCAN relaxation of the glass in our DFT code, 6 runs (115 atoms): 147 to 387 s each on 16 vCPUs (AMD EPYC).", "levels of the glass in our DFT code, once with HSE06 and twice with dielectric-dependent PBE0, 6 runs (115 atoms): 240 to 818 s each on 16 vCPUs (AMD EPYC, Intel Xeon).", "melt and quench of the film with PET-MAD, 16 runs (147 atoms): 2,008 to 3,224 s each on 4 vCPUs (AMD EPYC).", "relaxation of the sheet on the film with PET-MAD and D3, 16 runs (183 atoms): 405 to 736 s each on 4 vCPUs (AMD EPYC, Intel Xeon).", "r²SCAN+rVV10 relaxation of the stack in our DFT code, 16 runs (183 atoms): 72 to 157 s each on 16 vCPUs (AMD EPYC)."]}